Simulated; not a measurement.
{"formula": "C6H7NO2S", "space_group": "Pc", "property": "effective masses", "method": {"name": "r²SCAN+rVV10 without spin–orbit coupling or phonons, as the bare bands' conductivity masses, averaged over each edge's carriers at 300 K", "program": "The DFT code and BoltzTraP2 26.3.1", "known_error": "We have no test on crystals of molecules or on bands as narrow as its electrons', whose masses depend strongly on the functional, and whose real carriers often hop as small polarons."}, "notes": ["A carrier's mass is the harmonic mean over directions.", "The distance to the next band is the least at one k-point, among the states within 0.1 eV of the edge.", "Values are capped at 50 mₑ. A heavier mass is only rough, and the interpolation's noise can make it far too light.", "Coordinates of k are in the reciprocal axes of the conventional cell.", "The remaining notes are on the crystal's structure and ground state.", "In a crystal of molecules, the gap in r²SCAN+rVV10 was typically 35 to 45% narrower than by G₀W₀ in our tests."], "caution": "The crystal's structure or ground state is in some doubt; see the notes after the results.", "values": {"electron_mass_mₑ": 3.7, "electron_masses_by_direction_mₑ": {"at 19° from c": 2.9, "along b": 4.1, "at 19° from the normal to the bc plane": 4.4}, "electron_density_of_states_mass_mₑ": 4.7, "effective_density_of_conduction_states_at_300_K_per_cm3": 2.5e+20, "conduction_bottom_at": "zone-boundary point k = (0.5, 0.5, 0)", "distance_to_the_next_conduction_band_eV": 0.02, "hole_mass_mₑ": 2.5, "hole_masses_by_direction_mₑ": {"along b": 0.98, "along a": 6.6, "normal to the ab plane": "over 50"}, "hole_density_of_states_mass_mₑ": 6.6, "effective_density_of_valence_states_at_300_K_per_cm3": 4.2e+20, "valence_top_at": "zone-boundary point k = (0.5, 0.5, 0)", "distance_to_the_next_valence_band_eV": 0.0}, "structure": {"cell": {"a": 8.065, "b": 4.902, "c": 8.644, "beta": 108.08}, "sites": [["C", "2a", 0, 0.0329, 0], ["C", "2a", 0.0053, 0.4161, 0.8229], ["C", "2a", 0.1729, 0.0831, 0.0884], ["C", "2a", 0.1783, 0.4634, 0.9124], ["C", "2a", 0.2614, 0.2991, 0.0449], ["C", "2a", 0.918, 0.2006, 0.8684], ["H", "2a", 0.2486, 0.3701, 0.379], ["H", "2a", 0.2391, 0.0484, 0.6898], ["H", "2a", 0.3959, 0.3391, 0.1143], ["H", "2a", 0.5999, 0.4838, 0.8774], ["H", "2a", 0.5978, 0.1863, 0.974], ["H", "2a", 0.9294, 0.1362, 0.5303], ["H", "2a", 0.9385, 0.4559, 0.2203], ["O", "2a", 0.6532, 0.275, 0.607], ["O", "2a", 0.6674, 0.152, 0.2632], ["N", "2a", 0.5797, 0.2784, 0.8643], ["S", "2a", 0.6962, 0.1388, 0.7622]], "relaxed_in": "r²SCAN+rVV10", "starting_structure": "a measured one from the Crystallography Open Database"}, "ground_state": {"method": "r²SCAN+rVV10", "program": "dft", "energy_above_hull_meV_per_atom": 222, "magnetic_order": "none"}, "notes_on_the_results": {"notes": ["Holes, whose edge lies at the zone-boundary point k = (0.5, 0.5, 0): 0.98 mₑ along b, 6.64 along a and 94 normal to the ab plane, with a harmonic mean of 2.55. Their density-of-states mass, with all bands and valleys, is 6.58 mₑ. At the edge's own wavevector, the next band lies 0.02 eV lower. Among the states within 0.1 eV of the edge, that vertical distance falls to zero.", "The remaining notes are on the crystal's structure and ground state.", "The crystal's relaxation moved far from the starting structure.", "Its volume ends 8% smaller and its cell's b ends 11% shorter than in the measured structure from which it began. The calculation leaves out thermal and zero-point expansion.", "Another structure of this formula, a measured one (COD 2018597) in space group P2_1/c, made of separate C₆H₇O₂NS molecules whose atoms are bonded differently, lies 58 meV per atom below the crystal."]}, "run_times": {"this_property": ["r²SCAN+rVV10 single point with band energies, 7 runs (34 atoms, 32 k-points): from 6 s (bands at 2 k-points) to 52 s (bands at 320 k-points) on 16 vCPUs, summing to 2.8 min.", "BoltzTraP2, band interpolation and Boltzmann transport (34 atoms, 6 bands, 580 irreducible k-points): 23 s on 4 vCPUs (AMD EPYC).", "Together these used 47 vCPU-minutes."]}}